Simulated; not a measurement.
{"formula": "Cu6SnWS8", "space_group": "F-43m", "property": "dielectric response", "method": {"name": "r²SCAN perturbation theory, at 0 K", "program": "dft"}, "notes": ["In our tests on crystals that have gaps under 1.5 eV and no Pb or Bi, the electronic permittivity was up to 40% off.", "Our six compounds of Cu had electronic permittivities 15 to 38% too high.", "The indices and the reflectance, at normal incidence, hold well below the gap and above the vibrations, and the polarisability is by Clausius and Mossotti's relation.", "Tensors have x along a and y in the plane of a and b, and a Born tensor is that of the atom at its site's listed position, with a row for each direction of the field. An element's sites are numbered in the structure's order.", "The listed frequencies are harmonic, at Γ and transverse, with each degenerate set given once. Stability away from Γ wasn't calculated.", "The static permittivity is for a cell that keeps its shape, so it leaves out any part from a piezoelectric strain.", "The values leave out spin–orbit coupling.", "The remaining notes are on the crystal's structure and ground state.", "r²SCAN puts Cu's and Ag's filled d levels too high, so such a compound's gap is typically 0.6 to 1.1 eV too narrow, and can close."], "caution": "Some of these results are doubtful; see the notes after them.", "values": {"static_permittivity": 8.35, "electronic_permittivity": 7.34, "ionic_permittivity": 1.01, "refractive_index": 2.71, "principal_refractive_indices": [2.709, 2.709, 2.709], "birefringence": 0.0, "reflectance_below_the_gap": 0.212, "electronic_polarisability_Å3_per_formula_unit": 51.1, "static_permittivity_tensor": [[8.35, 0, 0], [0, 8.35, 0], [0, 0, 8.35]], "electronic_permittivity_tensor": [[7.34, 0, 0], [0, 7.34, 0], [0, 0, 7.34]], "born_charges_e": [{"site": "Cu", "mean": 0.67, "tensor": [[0.54, 0, 0], [0, 0.73, 0.47], [0, 0.47, 0.73]]}, {"site": "Sn", "mean": 2.74}, {"site": "W", "mean": 0.77}, {"site": "S1", "mean": -1.42, "tensor": [[-1.42, -0.53, -0.53], [-0.53, -1.42, -0.53], [-0.53, -0.53, -1.42]]}, {"site": "S2", "mean": -0.46, "tensor": [[-0.46, -0.39, -0.39], [-0.39, -0.46, -0.39], [-0.39, -0.39, -0.46]]}], "infrared_active_frequencies_cm-1": [71, 125, 140, 169, 253, 289, 329, 427], "permittivity_that_each_adds": [0.03, 0.01, 0.19, 0.0, 0.15, 0.27, 0.29, 0.06], "other_optical_frequencies_cm-1": [56, 84, 117, 172, 233, 253, 274, 292, 336, 439], "highest_polar_longitudinal_frequency_cm-1": 429}, "structure": {"cell": {"a": 10.808}, "sites": [["Cu", "24f", 0.2515, 0, 0], ["Sn", "4c", 0.25, 0.25, 0.25], ["W", "4a", 0, 0, 0], ["S", "16e", 0.3803, 0.3803, 0.3803], ["S", "16e", 0.8795, 0.8795, 0.8795]], "relaxed_in": "r²SCAN", "starting_structure": "a calculated one from the Materials Cloud three-dimensional crystals database, as copied in the data set Massive Atomic Diversity"}, "ground_state": {"method": "r²SCAN", "program": "dft", "energy_above_hull_meV_per_atom": 0, "magnetic_order": "none"}, "notes_on_the_results": {"notes": ["The k-mesh may be coarse for the vibrations. It wasn't refined further, since a small error in their forces would change the static permittivity by under 4%.", "The least direct gap is only 0.77 eV in r²SCAN, whose gaps are usually too narrow, so the electronic permittivity and the figures that follow from it may be too large. In our tests r²SCAN's ε∞ was 7% above measurement in GaAs, but 29% in Cu₂O, whose band edge has d states.", "Of the 1.01 that the ions add to the mean permittivity, 0.29 comes from the vibration at 329 cm⁻¹ (kinetic energy 82% S and 18% Sn), 0.27 from that at 289 cm⁻¹ (92% S) and 0.19 from that at 140 cm⁻¹ (45% Cu, 31% W, 12% S and 12% Sn). The polar vibrations' mean frequency, weighted by what each adds and taken over inverse squares, is 228 cm⁻¹. That leaves out those under 140 cm⁻¹, which together add only 0.04.", "The lowest optical vibration's kinetic energy is 78% Cu and 22% S, and the highest one's 99% S.", "The remaining notes are on the crystal's structure and ground state.", "Learned potentials relaxed some other structures of this formula and put them higher, and DFT didn't calculate them, so one may still be lower."], "on_the_method": {"known_error": "In our tests against measurements, in r²SCAN, electronic permittivities over 5, in transition metals' compounds, were typically 16% too high (12 crystals), and static ones under 20 in those compounds were 13% off (10, mostly measured at room temperature)."}}, "run_times": {"this_property": ["r²SCAN DFPT Γ-point phonons, permittivity and Born charges with their ground state (16 atoms, 5×5×5 k-mesh, further k-points of its own for the field's response): 98 s on 16 vCPUs (AMD EPYC)."]}}